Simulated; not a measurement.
{"series": "Wet etching by water, with no further water molecules: M(OH)₂ with two M′H₃ groups, one of which leaves", "what_changes": "the elements M and M′", "about": "These values are gathered from the members' own records, and the series may have further members that aren't given here. A pair of members is compared in the methods that have both. The methods disagree on it if two put it in opposite orders, each by more than any stated margin, and it's otherwise too close to tell if one is within that margin. Signs are counted likewise. A percentage is null where the mean size is within the margin. Agreement between methods doesn't show that they're right.", "quantities": [{"quantity": "the free-energy barrier at 25 °C, in kJ/mol, as the largest rise from the separate reactants, their complex or an intermediate", "methods_and_checks": ["Each cluster is a free molecule, whose name gives the bond that breaks after a dash, or as atoms 1 and 2 of its SMILES, and one step's rate isn't a film's etch rate. The functionals' values are def2-TZVPD single points by PySCF 2.15.1, in SMD water unless another continuum is named, on B3LYP-D4's structures, which a learned potential proposed, and with B3LYP-D4's vibrations. Any CCSD(T) is Psi4 1.11's DLPNO, with MP2's correction to the basis limit and ωB97M-V's solvation. The separate reactants are the cluster alone, and the etchant with its waters, each at 1 mol/L but for water, which is pure. Every method's barrier is along the path whose top is the lowest found by ωB97M-V, though it may start from a minimum beside that path, and every method's highest free energy is on that same path, which needn't be the lowest by the other methods. These calculations missed their check against measurements. ωB97M-V's barriers are 13 kJ/mol (17%) off on average for molecules in water, and order 49 of 53 clearly different pairs rightly, but its differences are about as far off as the measured ones are large. Against films' etch rates it's 27 kJ/mol (30%) off for Si, Ge and their compounds, and 44 (54%) too low for metals' oxides. It orders only 24 of 35 clear pairs of films rightly, and wrongly makes nitride faster than silica in dilute HF, and Ge slower than Si in H₂O₂."], "members": [{"member": "Si(SiH₃)(OH)₂–SiH₃", "note": "Direct.", "ωB97M-V": 134.9, "PBE0-D3(BJ)": 137.6, "r²SCAN-D4": 135.0, "LC-ωPBE-D3(BJ)": 151.9, "CCSD(T)": 148.3, "ωB97M-V in C-PCM": 138.8}, {"member": "Si(GeH₃)(OH)₂–GeH₃", "note": "Direct.", "ωB97M-V": 123.0, "PBE0-D3(BJ)": 128.1, "r²SCAN-D4": 123.1, "LC-ωPBE-D3(BJ)": 143.0, "CCSD(T)": 134.0, "ωB97M-V in C-PCM": 127.3}, {"member": "Ge(SiH₃)(OH)₂–SiH₃", "note": "Direct.", "ωB97M-V": 180.3, "PBE0-D3(BJ)": 176.7, "r²SCAN-D4": 173.6, "LC-ωPBE-D3(BJ)": 195.0, "CCSD(T)": 195.2, "ωB97M-V in C-PCM": 183.7}, {"member": "Ge(GeH₃)(OH)₂–GeH₃", "note": "Direct.", "ωB97M-V": 163.2, "PBE0-D3(BJ)": 163.3, "r²SCAN-D4": 157.4, "LC-ωPBE-D3(BJ)": 182.5, "ωB97M-V in C-PCM": 166.4}], "agreement": {"margin": 4.0, "all methods": {"on_each_member's_sign": {"agree": 4, "disagree": 0}, "on_each_pair's_order": {"agree": 6, "disagree": 0}}, "PBE0-D3(BJ) against ωB97M-V": {"on_each_member's_sign": {"agree": 4, "disagree": 0}, "on_each_pair's_order": {"agree": 6, "disagree": 0}, "mean_difference": 1.07, "mean_absolute_difference_as_percent_of_the_mean_size": 1.9, "mean_absolute_difference_in_changes_between_members_as_percent_of_their_mean_size": 14.3}, "r²SCAN-D4 against ωB97M-V": {"on_each_member's_sign": {"agree": 4, "disagree": 0}, "on_each_pair's_order": {"agree": 6, "disagree": 0}, "mean_difference": -3.08, "mean_absolute_difference_as_percent_of_the_mean_size": 2.1, "mean_absolute_difference_in_changes_between_members_as_percent_of_their_mean_size": 13.1}, "LC-ωPBE-D3(BJ) against ωB97M-V": {"on_each_member's_sign": {"agree": 4, "disagree": 0}, "on_each_pair's_order": {"agree": 6, "disagree": 0}, "mean_difference": 17.8, "mean_absolute_difference_as_percent_of_the_mean_size": 11.8, "mean_absolute_difference_in_changes_between_members_as_percent_of_their_mean_size": 9.1}, "ωB97M-V in C-PCM against ωB97M-V": {"on_each_member's_sign": {"agree": 4, "disagree": 0}, "on_each_pair's_order": {"agree": 6, "disagree": 0}, "mean_difference": 3.7, "mean_absolute_difference_as_percent_of_the_mean_size": 2.5, "mean_absolute_difference_in_changes_between_members_as_percent_of_their_mean_size": 1.9}, "CCSD(T) against ωB97M-V": {"on_each_member's_sign": {"agree": 3, "disagree": 0}, "on_each_pair's_order": {"agree": 3, "disagree": 0}, "mean_difference": 13.1, "mean_absolute_difference_as_percent_of_the_mean_size": 9.0, "mean_absolute_difference_in_changes_between_members_as_percent_of_their_mean_size": 6.8}}}, {"quantity": "the path's highest free energy above the separate reactants at 25 °C, in kJ/mol", "methods_and_checks": ["Each cluster is a free molecule, whose name gives the bond that breaks after a dash, or as atoms 1 and 2 of its SMILES, and one step's rate isn't a film's etch rate. The functionals' values are def2-TZVPD single points by PySCF 2.15.1, in SMD water unless another continuum is named, on B3LYP-D4's structures, which a learned potential proposed, and with B3LYP-D4's vibrations. Any CCSD(T) is Psi4 1.11's DLPNO, with MP2's correction to the basis limit and ωB97M-V's solvation. The separate reactants are the cluster alone, and the etchant with its waters, each at 1 mol/L but for water, which is pure. Every method's barrier is along the path whose top is the lowest found by ωB97M-V, though it may start from a minimum beside that path, and every method's highest free energy is on that same path, which needn't be the lowest by the other methods. These calculations missed their check against measurements. ωB97M-V's barriers are 13 kJ/mol (17%) off on average for molecules in water, and order 49 of 53 clearly different pairs rightly, but its differences are about as far off as the measured ones are large. Against films' etch rates it's 27 kJ/mol (30%) off for Si, Ge and their compounds, and 44 (54%) too low for metals' oxides. It orders only 24 of 35 clear pairs of films rightly, and wrongly makes nitride faster than silica in dilute HF, and Ge slower than Si in H₂O₂."], "members": [{"member": "Si(SiH₃)(OH)₂–SiH₃", "ωB97M-V": 134.9, "PBE0-D3(BJ)": 137.6, "r²SCAN-D4": 135.0, "LC-ωPBE-D3(BJ)": 151.9, "CCSD(T)": 148.3, "ωB97M-V in C-PCM": 138.8}, {"member": "Si(GeH₃)(OH)₂–GeH₃", "ωB97M-V": 123.0, "PBE0-D3(BJ)": 128.1, "r²SCAN-D4": 123.1, "LC-ωPBE-D3(BJ)": 143.0, "CCSD(T)": 134.0, "ωB97M-V in C-PCM": 127.3}, {"member": "Ge(SiH₃)(OH)₂–SiH₃", "ωB97M-V": 180.3, "PBE0-D3(BJ)": 176.7, "r²SCAN-D4": 173.6, "LC-ωPBE-D3(BJ)": 195.0, "CCSD(T)": 195.2, "ωB97M-V in C-PCM": 183.7}, {"member": "Ge(GeH₃)(OH)₂–GeH₃", "ωB97M-V": 163.2, "PBE0-D3(BJ)": 163.3, "r²SCAN-D4": 157.4, "LC-ωPBE-D3(BJ)": 182.5, "ωB97M-V in C-PCM": 166.4}], "agreement": {"margin": 4.0, "all methods": {"on_each_member's_sign": {"agree": 4, "disagree": 0}, "on_each_pair's_order": {"agree": 6, "disagree": 0}}, "PBE0-D3(BJ) against ωB97M-V": {"on_each_member's_sign": {"agree": 4, "disagree": 0}, "on_each_pair's_order": {"agree": 6, "disagree": 0}, "mean_difference": 1.07, "mean_absolute_difference_as_percent_of_the_mean_size": 1.9, "mean_absolute_difference_in_changes_between_members_as_percent_of_their_mean_size": 14.3}, "r²SCAN-D4 against ωB97M-V": {"on_each_member's_sign": {"agree": 4, "disagree": 0}, "on_each_pair's_order": {"agree": 6, "disagree": 0}, "mean_difference": -3.08, "mean_absolute_difference_as_percent_of_the_mean_size": 2.1, "mean_absolute_difference_in_changes_between_members_as_percent_of_their_mean_size": 13.1}, "LC-ωPBE-D3(BJ) against ωB97M-V": {"on_each_member's_sign": {"agree": 4, "disagree": 0}, "on_each_pair's_order": {"agree": 6, "disagree": 0}, "mean_difference": 17.8, "mean_absolute_difference_as_percent_of_the_mean_size": 11.8, "mean_absolute_difference_in_changes_between_members_as_percent_of_their_mean_size": 9.1}, "ωB97M-V in C-PCM against ωB97M-V": {"on_each_member's_sign": {"agree": 4, "disagree": 0}, "on_each_pair's_order": {"agree": 6, "disagree": 0}, "mean_difference": 3.7, "mean_absolute_difference_as_percent_of_the_mean_size": 2.5, "mean_absolute_difference_in_changes_between_members_as_percent_of_their_mean_size": 1.9}, "CCSD(T) against ωB97M-V": {"on_each_member's_sign": {"agree": 3, "disagree": 0}, "on_each_pair's_order": {"agree": 3, "disagree": 0}, "mean_difference": 13.1, "mean_absolute_difference_as_percent_of_the_mean_size": 9.0, "mean_absolute_difference_in_changes_between_members_as_percent_of_their_mean_size": 6.8}}}, {"quantity": "the free energy of the whole reaction with the neutral reagent, between separate molecules with no explicit water at 25 °C, in kJ/mol", "methods_and_checks": ["Each cluster is a free molecule, whose name gives the bond that breaks after a dash, or as atoms 1 and 2 of its SMILES, and one step's rate isn't a film's etch rate. The functionals' values are def2-TZVPD single points by PySCF 2.15.1, in SMD water unless another continuum is named, on B3LYP-D4's structures, which a learned potential proposed, and with B3LYP-D4's vibrations. Any CCSD(T) is Psi4 1.11's DLPNO, with MP2's correction to the basis limit and ωB97M-V's solvation. The separate reactants are the cluster alone, and the etchant with its waters, each at 1 mol/L but for water, which is pure.", "Against eight measured equilibria, ωB97M-V's net reactions are 28 kJ/mol (109%) too favourable for the four in which HF replaces a borate's OH, and 6 (47%) off on average for the rest."], "members": [{"member": "Si(SiH₃)(OH)₂–SiH₃", "ωB97M-V": -127.6, "PBE0-D3(BJ)": -106.6, "r²SCAN-D4": -122.2, "LC-ωPBE-D3(BJ)": -113.1, "CCSD(T)": -122.5, "ωB97M-V in C-PCM": -131.7}, {"member": "Si(GeH₃)(OH)₂–GeH₃", "ωB97M-V": -110.1, "PBE0-D3(BJ)": -94.5, "r²SCAN-D4": -108.8, "LC-ωPBE-D3(BJ)": -100.9, "CCSD(T)": -106.2, "ωB97M-V in C-PCM": -114.1}, {"member": "Ge(SiH₃)(OH)₂–SiH₃", "ωB97M-V": -41.9, "PBE0-D3(BJ)": -27.2, "r²SCAN-D4": -40.2, "LC-ωPBE-D3(BJ)": -33.3, "CCSD(T)": -37.3, "ωB97M-V in C-PCM": -43.0}, {"member": "Ge(GeH₃)(OH)₂–GeH₃", "ωB97M-V": -26.6, "PBE0-D3(BJ)": -15.2, "r²SCAN-D4": -27.3, "LC-ωPBE-D3(BJ)": -22.6, "CCSD(T)": -22.3, "ωB97M-V in C-PCM": -28.3}], "agreement": {"margin": 4.0, "all methods": {"on_each_member's_sign": {"agree": 4, "disagree": 0}, "on_each_pair's_order": {"agree": 6, "disagree": 0}}, "PBE0-D3(BJ) against ωB97M-V": {"on_each_member's_sign": {"agree": 4, "disagree": 0}, "on_each_pair's_order": {"agree": 6, "disagree": 0}, "mean_difference": 15.7, "mean_absolute_difference_as_percent_of_the_mean_size": 20.5, "mean_absolute_difference_in_changes_between_members_as_percent_of_their_mean_size": 8.0}, "r²SCAN-D4 against ωB97M-V": {"on_each_member's_sign": {"agree": 4, "disagree": 0}, "on_each_pair's_order": {"agree": 6, "disagree": 0}, "mean_difference": 1.92, "mean_absolute_difference_as_percent_of_the_mean_size": 3.0, "mean_absolute_difference_in_changes_between_members_as_percent_of_their_mean_size": 5.0}, "LC-ωPBE-D3(BJ) against ωB97M-V": {"on_each_member's_sign": {"agree": 4, "disagree": 0}, "on_each_pair's_order": {"agree": 6, "disagree": 0}, "mean_difference": 9.07, "mean_absolute_difference_as_percent_of_the_mean_size": 11.9, "mean_absolute_difference_in_changes_between_members_as_percent_of_their_mean_size": 8.6}, "CCSD(T) against ωB97M-V": {"on_each_member's_sign": {"agree": 4, "disagree": 0}, "on_each_pair's_order": {"agree": 6, "disagree": 0}, "mean_difference": 4.47, "mean_absolute_difference_as_percent_of_the_mean_size": 5.8, "mean_absolute_difference_in_changes_between_members_as_percent_of_their_mean_size": 1.1}, "ωB97M-V in C-PCM against ωB97M-V": {"on_each_member's_sign": {"agree": 4, "disagree": 0}, "on_each_pair's_order": {"agree": 6, "disagree": 0}, "mean_difference": -2.72, "mean_absolute_difference_as_percent_of_the_mean_size": 3.6, "mean_absolute_difference_in_changes_between_members_as_percent_of_their_mean_size": 3.0}}}]}